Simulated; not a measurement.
{"step": "Mo(N(CH3)2)4* → Mo(CH3NCH2)(N(CH3)2)3* + H*", "covered_by": "Mo*, 32 in the cell, or 19.4 a nm²", "face": "tetragonal MoSi₂(112)", "about": "Part of a network of reactions for the thermal atomic layer deposition of MoSi2 on itself. The slab was cut from the crystal at rev-vdW-DF2's lattice (a = 3.215, c = 7.867 Å), and is 8.3 Å thick, with its lowest 57% of atoms held and Si outermost. In rev-vdW-DF2 it had the lowest surface energy of 19 endings of 9 low-index faces that aren't polar, each in its smallest cell, at chemical potentials midway between those of the film's equilibria with its two neighbouring solids. In rev-vdW-DF2's tests of this slab with Cl, CO and an adatom, a finer k-mesh than the energies' moved an energy of adsorption by up to 0.02 eV (1.8%), a wider cell (where the site was the same) by 0.03 eV (2.3%), and more held layers by 0.09 eV (7.4%), where the percentages are of those energies' mean size. Its outer atoms shift off their symmetric places, in patterns that lie within 0.02 eV a cell of one another. The film is taken to be this form of the crystal, though it may grow in another, or be amorphous.", "method": "Plane-wave PAW DFT in our DFT code. rev-vdW-DF2 made the structures and vibrations, from starts that learned potentials proposed, and r²SCAN+rVV10, optB88-vdW and RPBE are single points on those structures. optB88-vdW is close kin to rev-vdW-DF2, so their agreement shows little. RPBE has no dispersion, so it binds large fragments too weakly, to the slab and to each other. A star marks what is adsorbed. Energies are electronic, with no zero-point energy unless they say so. PET-MAD ran with D3 dispersion. The slab is Mo32Si80, with its lowest 64 atoms held, in a cell of 1.65 nm² by 30 Å, with a dipole correction. Its k-mesh is 2×2 shifted for structures and 2×2 shifted for energies, which are extrapolated from a Gaussian smearing of 0.2 eV. Each energy had a search for lower electronic states. rev-vdW-DF2's also tested for a magnet, and the other methods have spin only where it found one. In a bond or a structure the slab's atoms are marked (s) and the layer's (l), and z is from the slab's highest atom under the layer alone. Atoms count as bonded within 1.22 times the sum of their covalent radii plus 0.1 Å, and hollows of different stacking aren't told apart. Wavenumbers are with the slab held still, so by the reduced mass the stretch of a bond to one of its atoms is too low, by up to about half where that atom is much the lighter. The layer is held still too, so the stretch of a heavy atom's bond to one of its light atoms can be several times too low. The layer serves as the surface. Its atoms stay near their places in the lowest arrangement found in which all touch the slab, and none of the slab's moves by over about 1.8 Å. Each energy is taken against that layer alone. Whatever the equation names is added to the whole layer. Whether such a layer would form, or last at a process's temperature, isn't tested here. Each reactant and product is at its lowest found, in a cell of its own with the whole layer.", "the_layer_alone_in_rev-vdW-DF2": {"copies_by_their_bonds": {"Mo to 2 Si": 8, "Mo to 1 Mo and 3 Si": 8, "Mo to 2 Mo and 5 Si": 8, "Mo to 1 Si": 8}, "contacts_of_bonding_length_between_copies": {"Mo–Mo": 88}}, "search": "The learned potential PET-MAD began 18 scans and 40 guesses with the bonds half made, and refined the lowest. DFT tried 2 of its lowest paths, and a lower one may exist. Moves between sites are taken to be faster than the step.", "known_errors": ["Against 15 barriers of small molecules on Ru, Rh, Ir and NiAl, derived from measurements (three are those of functionals that match molecular beams, one of them RPBE), the mean absolute error was 0.41 eV (46% of the mean size) in rev-vdW-DF2, 0.50 (55%) in r²SCAN+rVV10, 0.35 (39%) in optB88-vdW and 0.16 (18%) in RPBE. On average rev-vdW-DF2 put the 7 from the gas 0.56 eV (77%) too low, the 5 splittings on the surface 0.29 eV (31%) too low and the 3 recombinations 0.28 eV (22%) too high. In rev-vdW-DF2, 29 differences between them of over 0.2 eV (0.87 on average) were 58% off, and 86% had the right sign. So rev-vdW-DF2 missed our pass mark (0.2 eV and 25%, with differences under 50% off and 85% right in sign). RPBE met it. Trends between faces are barely tested. No measured case had a halogen, a precursor or a large ligand, or was on Mo or a silicide.", "In all 26 whole reactions that were checked against tabulated enthalpies (of metal halides, carbonyls and RuO₄), all four methods put the way from the gaseous precursor to the film too far uphill, by a mean 1.6 to 1.9 eV a molecule (47% to 57% of the mean size). Their spread doesn't show this error, and how it's shared among the steps is unknown.", "That check is of clean faces. Among spectators only two values were checked, water's binding among O on Ru and CO's barrier to burning among O on Rh (with 0.44 of a layer, against the measured 0.5), and the mean absolute error was 0.18 eV (20% of the mean size) in rev-vdW-DF2, 0.33 (37%) in r²SCAN+rVV10, 0.18 (21%) in optB88-vdW and 0.27 (30%) in RPBE. These are too few for a pass.", "A lower arrangement may exist. A fragment that is no step's reactant has seldom had such a start.", "Of 161 random states and tops on covered faces, a search twice as long from another seed found one lower by over 0.1 eV for 29 (18%), by 1.12 eV at most, and only a higher one for 25. It found one for 1 of the 2 that had none.", "In 14 random cases with no spin in the narrower cells, VASP's r²SCAN+rVV10 gave the saddles' heights over their two ends within 0.008 eV of this program's on average (1.0% of their mean size), and 0.04 eV at worst."], "outcome": "The top is a saddle that was converged on DFT's forces, with a negative curvature along its mode. DFT relaxations from its two sides gave the structures before and after it. Those could stop at 0.05 eV/Å, so either may be a shelf and no true minimum.", "top_above_the_reactants_eV": {"covered": {"rev-vdW-DF2": 0.27, "r²SCAN+rVV10": 0.27, "optB88-vdW": 0.35, "RPBE": 0.49, "range": "0.22 eV, 64% of their mean size (0.08 eV without RPBE)"}}, "top_above_the_free_molecule_eV": {"covered": {"rev-vdW-DF2": -4.86, "r²SCAN+rVV10": -5.42, "optB88-vdW": -4.84, "RPBE": -1.54, "range": "3.88 eV, 93% of their mean size (0.58 eV without RPBE)", "signs": "agree"}, "clean": {"rev-vdW-DF2": -1.94, "r²SCAN+rVV10": -2.22, "optB88-vdW": -1.99, "RPBE": 0.92}}, "rise_of_the_top_from_the_clean_face_eV": {"rev-vdW-DF2": -2.92, "r²SCAN+rVV10": -3.2, "optB88-vdW": -2.84, "RPBE": -2.46, "range": "0.74 eV, 26% of their mean size (0.36 eV without RPBE)", "signs": "agree"}, "rates": {"about": "By transition-state theory, at kT/h over the highest in free energy of the top and the two sides, with no tunnelling, diffusion or count of equivalent paths. Where two fragments meet, a constant is per site, and is to be multiplied by both coverages. The adsorbate's atoms vibrate harmonically on a rigid slab, with imaginary modes and those under 50 cm⁻¹ raised to that, which understates the entropy of what is loosely bound. They leave out the layer's own vibrations and the entropy of its arrangements. The products apart have no energy here, so no rise to them is counted.", "°C": [200, 300, 400], "forward": {"rev-vdW-DF2_zero_point_change_to_the_top_eV": -0.13, "rev-vdW-DF2_prefactor_over_the_top_at_300_°C_per_s": "5.7e+12", "log10_rate_constant_per_s": {"rev-vdW-DF2": [11.2, 11.5, 11.8], "r²SCAN+rVV10": [11.1, 11.5, 11.7], "optB88-vdW": [10.3, 10.8, 11.2], "RPBE": [8.9, 9.6, 10.1], "range": [2.3, 1.9, 1.7], "range_without_RPBE": [0.9, 0.7, 0.6]}}, "from_the_gas": {"about": "Of an ideal gas that is trapped at every collision, and then either leaves or takes this step, on 15 sites a nm².", "collisions_per_site_and_s_at_10_Pa": [4900.0, 4400.0, 4100.0], "log10_chance_per_collision": {"rev-vdW-DF2": [0.0, 0.0, 0.0], "r²SCAN+rVV10": [0.0, 0.0, 0.0], "optB88-vdW": [0.0, 0.0, 0.0], "RPBE": [0.0, 0.0, 0.0], "range": [0.0, 0.0, 0.0], "range_without_RPBE": [0.0, 0.0, 0.0]}}}, "in_rev-vdW-DF2": {"apart": {"Mo(N(CH3)2)4*": "Mo to 3 Mo; N to 1 Mo (×2); C to 1 Mo (×2); H to 1 Mo (×4)"}, "along_the_path": {"before": {"eV_against_the_top_on_the_structures_mesh": -0.18, "parting_C29–H30_Å": 1.14, "bonded": "Mo to 4 Mo; N to 1 Mo (×3); C to 1 Mo (×2); H to 1 Mo (×3)"}, "top": {"eV_against_the_top_on_the_structures_mesh": 0.0, "parting_C29–H30_Å": 1.44, "bonded": "Mo to 4 Mo; N to 1 Mo (×3); C to 1 Mo (×2); H to 1 Mo (×3)"}, "after": {"eV_against_the_top_on_the_structures_mesh": -0.81, "parting_C29–H30_Å": 2.66, "bonded": "Mo to 3 Mo; N to 1 Mo (×2); C to 1 Mo (×2); H to 1 Mo (×2); H to 2 Mo"}}, "at_the_top": {"bonds_to_the_slab_Å": {"Mo1–Mo(l)": [2.44, 3.03, 3.33, 3.45], "N6–Mo(l)": [2.1], "C11–Mo(l)": [2.56], "H12–Mo(l)": [2.15], "H14–Mo(l)": [2.13], "N24–Mo(l)": [2.1], "C29–Mo(l)": [2.25], "H30–Mo(l)": [1.84], "N33–Mo(l)": [2.3]}, "own_bonds_Å": {"Mo1–N6": 2.36, "C2–N6": 1.49, "N6–C7": 1.48, "C11–H12": 1.14, "Mo1–N15": 2.01, "C11–N15": 1.43, "N15–C16": 1.46, "Mo1–N24": 2.31, "C20–N24": 1.48, "N24–C25": 1.47, "Mo1–N33": 2.24, "C29–N33": 1.42, "N33–C34": 1.48}, "bader_charge_e": -1.01, "bader_charges_e": {"Mo1": 1.17, "C2": 0.28, "N6": -1.09, "C7": 0.28, "C11": 0.28, "N15": -1.01, "C16": 0.33, "C20": 0.28, "N24": -1.09, "C25": 0.32, "C29": 0.17, "N33": -1.11, "C34": 0.3}, "work_function_eV": {"the_layer_alone": 4.36, "with_it": 3.27}, "wavenumbers_cm-1": "817i 63 71 76 109 115 130 138 146 154 160 169 176 185 194 214 222 226 230 234 244 263 276 291 294 308 311 348 358 368 401 438 441 450 488 494 495 505 535 614 864 866 880 900 932 985 1003 1004 1043 1054 1056 1058 1079 1084 1090 1096 1107 1113 1117 1117 1131 1173 1177 1181 1186 1338 1359 1368 1373 1388 1388 1391 1393 1403 1410 1415 1421 1425 1427 1431 1437 1439 1444 1447 1452 1460 1491 1599 2496 2549 2695 2853 2874 2878 2890 2896 2903 2917 2924 2926 2931 2935 2953 2957 2957 2969 2970 2991 3049 3049 3098", "structure_Å": "Mo1 0.00 0.00 4.33; C2 3.05 -0.62 5.42; H3 2.83 -1.60 5.00; H4 4.14 -0.44 5.32; H5 2.82 -0.62 6.50; N6 2.28 0.45 4.73; C7 2.78 1.73 5.30; H8 2.25 2.58 4.85; H9 2.65 1.75 6.40; H10 3.85 1.85 5.09; C11 0.53 -3.01 5.07; H12 1.54 -3.20 4.57; H13 0.52 -3.70 5.94; H14 -0.32 -3.38 4.41; N15 0.36 -1.64 5.43; C16 0.36 -1.44 6.88; H17 -0.52 -1.91 7.36; H18 0.33 -0.37 7.13; H19 1.26 -1.87 7.35; C20 -2.52 -1.93 5.13; H21 -3.61 -2.06 5.24; H22 -2.18 -2.61 4.33; H23 -2.05 -2.25 6.08; N24 -2.20 -0.53 4.81; C25 -2.90 0.31 5.79; H26 -2.49 0.13 6.81; H27 -3.97 0.07 5.81; H28 -2.80 1.38 5.56; C29 -1.64 3.03 4.39; H30 -1.43 4.18 3.56; H31 -1.95 3.68 5.23; H32 -2.54 2.58 3.92; N33 -0.59 2.13 4.72; C34 -0.08 2.46 6.07; H35 -0.92 2.46 6.79; H36 0.40 3.46 6.10; H37 0.65 1.72 6.41; Mo(l) -0.05 -1.11 2.16; Mo(l) 2.90 0.34 2.73; Mo(l) -2.54 -0.43 2.74; Mo(l) -1.00 1.36 1.33; Mo(l) 0.79 -3.63 2.60; Mo(l) -0.13 3.19 2.73"}}, "run_times": ["a search for a fragment's layers with the learned potential PET-MAD (150 atoms): 8,400 s on 16 vCPUs (Intel Xeon).", "anneals by molecular dynamics, and relaxations with a learned potential, and not DFT (144 atoms): 134 s on one shared H100.", "relaxations with a learned potential, and not DFT (144 atoms): 2 s on one shared H100.", "rev-vdW-DF2 relaxation of a slab in our DFT code, 4 runs (144 atoms): 392 to 1,580 s each on 16 vCPUs (AMD EPYC, Intel Xeon).", "rev-vdW-DF2 single point on a slab in our DFT code, with a search for lower electronic states, 4 runs (144 to 181 atoms): 55 to 513 s each on 16 vCPUs (AMD EPYC, Intel Xeon).", "a search for a fragment's poses with the learned potential PET-MAD (181 atoms): 3,772 s on 16 vCPUs (AMD EPYC).", "a search for a step's saddles with the learned potential PET-MAD (181 atoms): 2,163 s on 16 vCPUs (AMD EPYC).", "rev-vdW-DF2 search for a saddle and its ends in our DFT code, with the learned potential PET-MAD choosing the steps (181 atoms): 1,808 s on 16 vCPUs (AMD EPYC).", "r²SCAN+rVV10 single point on a slab in our DFT code, with a search for lower electronic states, 2 runs (144 to 181 atoms): 178 to 365 s each on 16 vCPUs (AMD EPYC, Intel Xeon).", "optB88-vdW single point on a slab in our DFT code, with a search for lower electronic states, 2 runs (144 to 181 atoms): 72 to 101 s each on 16 vCPUs (AMD EPYC, Intel Xeon).", "RPBE single point on a slab in our DFT code, with a search for lower electronic states, 2 runs (144 to 181 atoms): 131 to 152 s each on 16 vCPUs (AMD EPYC, Intel Xeon).", "rev-vdW-DF2 force constants of an adsorbate by finite differences in our DFT code, 7 runs (181 atoms): 1,045 to 3,782 s each on 16 vCPUs (AMD EPYC, Intel Xeon)."]}